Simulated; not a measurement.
{"formula": "Fe2Rh5Zn", "space_group": "I4/mmm", "property": "altermagnetism and spin splitting", "method": {"name": "r²SCAN", "program": "dft", "known_error": "Its classing of a given order agreed with a second analysis for all 137 antiferromagnets in our tests, so it is as sure as the calculated order and structure."}, "notes": ["In the calculated order, spins are opposed in half of the Fe–Fe pairs at 2.74 Å and in half at 3.87 Å. The real crystal's pattern can be another.", "The remaining notes are on the crystal's structure and ground state.", "r²SCAN puts the magnetic metals Cr, Fe and Co too low in energy beside many of their compounds, so one that has been made can seem unstable, most of all where that element is among its competing phases.", "r²SCAN can give a metal moments that are too large, or that the real one lacks, and can choose the wrong order."], "caution": "The crystal's structure or ground state is in some doubt; see the notes after the results.", "structure": {"cell": {"a": 3.868, "c": 14.366}, "sites": [["Fe", "4e", 0, 0, 0.2515], ["Rh", "2a", 0, 0, 0], ["Rh", "8g", 0, 0.5, 0.1315], ["Zn", "2b", 0, 0, 0.5]], "relaxed_in": "r²SCAN", "starting_structure": "a calculated one from the Alexandria database"}, "values": {"is_altermagnet": false, "largest_spin_moment_within_a_sphere_μB": 3.26}, "ground_state": {"method": "r²SCAN", "program": "dft", "energy_above_hull_meV_per_atom": 124, "magnetic_order": "antiferromagnetic"}, "notes_on_the_results": {"notes": ["It isn't an altermagnet, since a translation takes one spin's atoms to the other's, which makes the two spins' bands the same at every k-point. None of the orders that were searched is one.", "The remaining notes are on the crystal's structure and ground state.", "In its magnetic order, a distortion strains the crystal by up to 0.3% and shifts atoms by up to 0.02 Å, which is averaged out in the structure that is given."]}}